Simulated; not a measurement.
{"formula": "Ta12WO33", "space_group": "C2", "property": "electric field gradients and quadrupole couplings", "method": {"name": "r²SCAN", "program": "dft", "known_error": "In our tests on 74 crystals, 83 quadrupole couplings of various elements lay typically 10% from the measured ones, and within 25% four times in five, though small ones can be far off."}, "notes": ["The gradients are for atoms at rest. Vzz is the tensor's principal value of largest size. A coupling is the size of eQVzz/h, for the isotope's tabulated quadrupole moment Q (Stone, IAEA, INDC(NDS)-0833, 2021). A site's number counts its element's sites in the structure's order.", "Spin–orbit coupling is left out, which can move the gradients at and beside Ta and W. In our tests it moved some heavy elements' by next to nothing, and Bi's in Bi₂Se₃ by over half.", "We haven't compared a gradient at W with measurement, so the known error doesn't cover it.", "The remaining notes are on the crystal's structure and ground state.", "The gap in r²SCAN is typically 20 to 30% too narrow, by our tests."], "caution": "Some of these results are doubtful; see the notes after them.", "structure": {"cell": {"a": 22.39, "b": 3.821, "c": 17.808, "beta": 123.43}, "sites": [["Ta", "4c", 0.0348, -0.001, 0.2861], ["Ta", "4c", 0.0831, 0.0014, 0.6192], ["Ta", "4c", 0.1306, 0.4962, 0.2325], ["Ta", "4c", 0.1339, 0.0076, 0.9549], ["Ta", "4c", 0.2015, 1, 0.5261], ["Ta", "4c", 0.2473, 0.5043, 0.1374], ["W", "2a", 0, 0.7537, 0], ["O", "2b", 0, 0.0017, 0.5], ["O", "4c", 0.0242, 1, 0.6737], ["O", "4c", 0.0341, 0.4984, 0.0986], ["O", "4c", 0.0492, 0.0017, 0.8442], ["O", "4c", 0.0504, 0.4991, 0.2696], ["O", "4c", 0.0721, 0.0049, 0.0132], ["O", "4c", 0.0899, 0.5013, 0.631], ["O", "4c", 0.1058, 0.9982, 0.2309], ["O", "4c", 0.1224, -0.0005, 0.4029], ["O", "4c", 0.1473, 1.0006, 0.5739], ["O", "4c", 0.1493, 0.5053, 0.9905], ["O", "4c", 0.1751, 0.0027, 0.7498], ["O", "4c", 0.1788, 0.5026, 0.1752], ["O", "4c", 0.197, 0.0043, 0.9183], ["O", "4c", 0.2075, 0.4991, 0.3493], ["O", "4c", 0.2218, 0.4998, 0.5188], ["O", "4c", 0.2233, 0.0045, 0.1014]], "relaxed_in": "r²SCAN", "starting_structure": "a guess, made by putting other elements into another crystal's structure, and relaxing or resizing it with learned potentials"}, "values": {"sites": {"Ta1": {"Vzz_1e21_V_per_m2": -17.2, "asymmetry": 0.11, "isotope": "181Ta", "quadrupole_coupling_size_MHz": 1317, "highest_NQR_line_MHz": 282}, "Ta2": {"Vzz_1e21_V_per_m2": -33.3, "asymmetry": 0.38, "isotope": "181Ta", "quadrupole_coupling_size_MHz": 2555, "highest_NQR_line_MHz": 539}, "Ta3": {"Vzz_1e21_V_per_m2": -10.6, "asymmetry": 0.53, "isotope": "181Ta", "quadrupole_coupling_size_MHz": 811, "highest_NQR_line_MHz": 169}, "Ta4": {"Vzz_1e21_V_per_m2": -8.48, "asymmetry": 0.79, "isotope": "181Ta", "quadrupole_coupling_size_MHz": 650, "highest_NQR_line_MHz": 130}, "Ta5": {"Vzz_1e21_V_per_m2": -16.5, "asymmetry": 0.05, "isotope": "181Ta", "quadrupole_coupling_size_MHz": 1263, "highest_NQR_line_MHz": 271}, "Ta6": {"Vzz_1e21_V_per_m2": -10.8, "asymmetry": 0.19, "isotope": "181Ta", "quadrupole_coupling_size_MHz": 826, "highest_NQR_line_MHz": 176}, "W": {"Vzz_1e21_V_per_m2": 19.0, "asymmetry": 0.21}, "O1": {"Vzz_1e21_V_per_m2": -2.25, "asymmetry": 0.6, "Vzz_axis": "along b", "isotope": "17O", "quadrupole_coupling_size_MHz": 1.4, "highest_NQR_line_MHz": 0.394}, "O2": {"Vzz_1e21_V_per_m2": -1.95, "asymmetry": 0.54, "Vzz_axis": "at 88° to its shortest bond (to Ta)", "isotope": "17O", "quadrupole_coupling_size_MHz": 1.21, "highest_NQR_line_MHz": 0.345}, "O3": {"Vzz_1e21_V_per_m2": 3.42, "asymmetry": 0.17, "Vzz_axis": "at 19° to its shortest bond (to W)", "isotope": "17O", "quadrupole_coupling_size_MHz": 2.12, "highest_NQR_line_MHz": 0.632}, "O4": {"Vzz_1e21_V_per_m2": -2.42, "asymmetry": 0.39, "Vzz_axis": "at 86° to its shortest bond (to Ta)", "isotope": "17O", "quadrupole_coupling_size_MHz": 1.5, "highest_NQR_line_MHz": 0.437}, "O5": {"Vzz_1e21_V_per_m2": -4.15, "asymmetry": 0.79, "Vzz_axis": "at 87° to its shortest bond (to Ta)", "isotope": "17O", "quadrupole_coupling_size_MHz": 2.57, "highest_NQR_line_MHz": 0.704}, "O6": {"Vzz_1e21_V_per_m2": 3.62, "asymmetry": 0.13, "Vzz_axis": "at 20° to its shortest bond (to W)", "isotope": "17O", "quadrupole_coupling_size_MHz": 2.24, "highest_NQR_line_MHz": 0.669}, "O7": {"Vzz_1e21_V_per_m2": -1.47, "asymmetry": 0.14, "Vzz_axis": "at 84° to its shortest bond (to Ta)", "isotope": "17O", "quadrupole_coupling_size_MHz": 0.908, "highest_NQR_line_MHz": 0.271}, "O8": {"Vzz_1e21_V_per_m2": -4.12, "asymmetry": 0.9, "Vzz_axis": "at 83° to its shortest bond (to Ta)", "isotope": "17O", "quadrupole_coupling_size_MHz": 2.55, "highest_NQR_line_MHz": 0.686}, "O9": {"Vzz_1e21_V_per_m2": 1.78, "asymmetry": 0.85, "Vzz_axis": "towards a neighbouring Ta", "isotope": "17O", "quadrupole_coupling_size_MHz": 1.1, "highest_NQR_line_MHz": 0.298}, "O10": {"Vzz_1e21_V_per_m2": -2.07, "asymmetry": 0.64, "Vzz_axis": "at 88° to its shortest bond (to Ta)", "isotope": "17O", "quadrupole_coupling_size_MHz": 1.28, "highest_NQR_line_MHz": 0.359}, "O11": {"Vzz_1e21_V_per_m2": 3.81, "asymmetry": 0.92, "Vzz_axis": "along b", "isotope": "17O", "quadrupole_coupling_size_MHz": 2.36, "highest_NQR_line_MHz": 0.632}, "O12": {"Vzz_1e21_V_per_m2": -1.07, "asymmetry": 0.51, "Vzz_axis": "at 90° to its shortest bond (to Ta)", "isotope": "17O", "quadrupole_coupling_size_MHz": 0.66, "highest_NQR_line_MHz": 0.189}, "O13": {"Vzz_1e21_V_per_m2": -3.04, "asymmetry": 0.32, "Vzz_axis": "at 86° to its shortest bond (to Ta)", "isotope": "17O", "quadrupole_coupling_size_MHz": 1.88, "highest_NQR_line_MHz": 0.554}, "O14": {"Vzz_1e21_V_per_m2": 1.95, "asymmetry": 0.77, "Vzz_axis": "towards a neighbouring Ta", "isotope": "17O", "quadrupole_coupling_size_MHz": 1.21, "highest_NQR_line_MHz": 0.332}, "O15": {"Vzz_1e21_V_per_m2": 1.41, "asymmetry": 0.71, "Vzz_axis": "towards a neighbouring Ta", "isotope": "17O", "quadrupole_coupling_size_MHz": 0.875, "highest_NQR_line_MHz": 0.243}, "O16": {"Vzz_1e21_V_per_m2": -3.98, "asymmetry": 0.91, "Vzz_axis": "at 88° to its shortest bond (to Ta)", "isotope": "17O", "quadrupole_coupling_size_MHz": 2.47, "highest_NQR_line_MHz": 0.662}, "O17": {"Vzz_1e21_V_per_m2": -3.55, "asymmetry": 0.94, "Vzz_axis": "at 89° to its shortest bond (to Ta)", "isotope": "17O", "quadrupole_coupling_size_MHz": 2.2, "highest_NQR_line_MHz": 0.587}}}, "ground_state": {"method": "r²SCAN", "program": "dft", "energy_above_hull_meV_per_atom": 0, "magnetic_order": "none"}, "notes_on_the_results": {"notes": ["By Löwdin's projections, O16's p orbital along the axis of Vzz holds 1.72 electrons, and the two across it 1.64 each on average; O5's p orbital along the axis of Vzz holds 1.72 electrons, and the two across it 1.64 each on average; O8's p orbital along the axis of Vzz holds 1.73 electrons, and the two across it 1.64 each on average. These counts move charge from anions to cations, so they compare only between sites with like neighbours, and to about 0.03 electron. In our tests an imbalance of under 0.2 electron followed the gradient poorly.", "Where the asymmetry is near 1, Vzz's sign and axis say little."]}, "run_times": {"this_property": ["r²SCAN single point with electric field gradients (46 atoms, 80 k-points): 37 s on 16 vCPUs (AMD EPYC).", "r²SCAN single point (46 atoms, 80 k-points): 55 s on 16 vCPUs (AMD EPYC).", "Together these used 25 vCPU-minutes."]}}